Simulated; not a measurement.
{"material": "amorphous Si₈₇Mg₁₃ oxynitride with 58% N", "nominal_atomic_percent": {"Mg": 5.31, "N": 34.32, "O": 24.85, "Si": 35.52}, "how_its_cells_were_made": "The learned potential PET-MAD-S 1.6 cooled 6 melts of about 99 atoms (starting temperature 3900 to 4300 K) at 86 to 95 K/ps, with its pressure corrected to DFT's, to 45% of their starting temperature, and then to 300 K in a few ps. VASP, in r²SCAN+rVV10 without spin, then relaxed each glass's atoms and volume at 0 K. Springs kept the hot anions from pairing. So fast a quench leaves more disorder than a real glass has, and the composition may really crystallise or unmix.", "cell": "Number 4 of 6. One cell's values scatter about the glass's.", "atoms_in_the_cell": {"Mg": 5, "N": 34, "O": 26, "Si": 36}, "structure": {"method": "A learned potential's quench, last relaxed in r²SCAN+rVV10 by our DFT code.", "cubic_cell_side_angstrom": 10.607, "positions_angstrom": {"Mg": [[0.84, 2.04, 6.63], [9.33, 10.54, 10.37], [7.3, 0.81, 5.33], [5.1, 3.97, 6.02], [7.45, 9.6, 8.44]], "N": [[9.02, 10.42, 4.34], [3.52, 5.23, 6.29], [5.48, 6.24, 7.93], [10.39, 4.69, 2.66], [7.49, 7.15, 4.5], [1.04, 2.39, 2.21], [1.53, 3.77, 4.74], [7.9, 6.0, 1.81], [1.97, 4.42, 0.2], [0.47, 1.01, 10.42], [1.55, 7.49, 10.09], [10.12, 5.83, 5.35], [4.43, 7.37, 10.59], [4.82, 7.68, 5.69], [7.59, 8.92, 2.21], [1.21, 9.18, 3.68], [8.34, 3.18, 1.66], [0.12, 7.78, 7.65], [8.34, 5.89, 7.0], [4.95, 4.74, 10.25], [0.62, 5.39, 8.19], [2.4, 0.05, 1.59], [1.85, 6.16, 4.02], [1.62, 0.29, 7.96], [7.1, 6.89, 9.66], [5.77, 2.19, 5.73], [7.38, 0.68, 2.01], [9.42, 10.27, 8.31], [3.0, 7.29, 8.09], [3.51, 9.66, 9.51], [7.21, 0.76, 7.49], [10.33, 3.73, 10.54], [7.71, 4.39, 9.97], [3.01, 8.07, 2.34]], "O": [[6.12, 9.66, 5.17], [4.46, 1.01, 7.93], [7.14, 8.16, 7.1], [9.89, 8.85, 0.23], [5.61, 7.28, 2.49], [5.93, 2.68, 2.98], [5.9, 3.09, 8.32], [0.91, 1.15, 4.66], [8.57, 1.84, 9.62], [3.84, 3.15, 1.62], [0.33, 9.75, 6.05], [3.27, 1.95, 3.79], [8.1, 4.61, 4.14], [1.46, 2.85, 8.54], [9.61, 2.21, 7.08], [6.16, 2.39, 0.32], [3.88, 9.97, 3.97], [4.99, 10.32, 1.08], [4.21, 4.32, 4.04], [10.06, 0.15, 1.99], [9.71, 6.34, 10.44], [0.42, 7.18, 1.98], [3.53, 9.74, 6.55], [3.68, 5.63, 1.83], [3.11, 1.47, 10.1], [7.23, 9.94, 10.28]], "Si": [[0.08, 7.55, 0.41], [7.13, 6.68, 7.93], [3.14, 8.02, 9.68], [8.66, 4.6, 2.57], [0.51, 5.09, 4.17], [6.51, 8.09, 5.55], [0.93, 4.18, 9.4], [0.84, 0.85, 1.39], [5.4, 6.3, 9.67], [2.87, 4.99, 4.79], [1.35, 6.94, 8.49], [6.92, 2.25, 1.77], [6.64, 10.01, 1.14], [3.32, 10.48, 7.97], [8.62, 10.3, 2.73], [1.62, 1.38, 9.34], [6.16, 3.6, 9.83], [10.11, 6.22, 7.08], [5.83, 1.73, 7.32], [3.59, 0.1, 0.3], [3.61, 4.46, 0.72], [4.22, 7.13, 1.69], [1.67, 2.32, 3.79], [8.77, 3.18, 10.53], [2.7, 9.64, 2.91], [0.67, 3.84, 1.35], [4.45, 9.33, 5.32], [1.54, 7.55, 3.07], [8.75, 1.24, 8.01], [4.36, 2.96, 3.14], [0.1, 10.23, 4.55], [8.42, 5.83, 5.21], [0.15, 9.6, 7.61], [7.22, 7.34, 2.71], [4.11, 6.64, 6.93], [8.15, 5.96, 0.05]]}}, "density": {"method": "The volume that VASP's r²SCAN+rVV10 gave after the learned potential's quench.", "known_error": "It was 4% from the measured density (root mean square) in 45 oxide glasses and dense films.", "g_per_cm3": 2.82}, "thermal_conductivity": {"method": "Calculated by the harmonic theory of Allen and Feldman, in r²SCAN+rVV10 without spin, by our plane-wave PAW DFT code. That relaxed the cell's atoms again at its volume, to 0.003 eV/Å, and found its force constants by perturbation theory, at 500 eV and Γ. They were interpolated to 4×4×4 wavevectors, with the long-ranged forces of the Born charges. A mode's diffusivity sums its couplings to the others by the heat flux, and we gave that sum's delta function a Gaussian's standard deviation of 1.6 meV, which is four spacings of the lower half of the modes. The modes have Bose–Einstein statistics, and the structure is frozen at every temperature. Anharmonicity, the long free paths of sound waves, any electrons' heat and a film's interfaces are left out.", "known_error": "It usually reads low, and it failed its check on films. For about 55 bulk oxide glasses at room temperature, it gave a median 0.8 of the measured value, and 0.65 to 1.1 for eight in ten. About a quarter of those were measured as diffusivities, which we multiplied by our own heat capacities. For 19 oxide and nitride films the median was 0.8 too, but that range was 0.5 to 1.6, and it predicted the changes between one laboratory's films no better than assuming none. In–Zn and In–Ga–Zn oxides read 0.45 to 0.75, and no oxide of Hf or Zr could be checked. Other temperatures are nearly unchecked, and the cold values can be much lower still, as Si₃N₄'s was at 100 K.", "at_300_k_w_per_m_k": 1.21, "along_x_y_and_z_at_300_k_w_per_m_k": [1.3, 1.14, 1.18], "by_temperature_w_per_m_k": {"100 K": 0.486, "150 K": 0.752, "200 K": 0.951, "250 K": 1.1, "300 K": 1.21, "400 K": 1.36, "500 K": 1.45, "600 K": 1.51}}, "dielectric_response": {"method": "Perturbation theory in r²SCAN+rVV10 by our DFT code, on a shifted 2×2×2 mesh, with the ions' part from the harmonic modes at Γ. One soft mode can dominate that part in a cell.", "known_error": "These weren't themselves checked against measurements. In 356 oxide cells both constants were a median 2% above those of a method in VASP, whose static constant erred by about 25% against measured oxides. That one was 1.6 to 1.8 times too high for five of nine films with much La or Zr, and only 0.4 to 0.6 of the four highest measured constants, those of Nb₂O₅, SrTa₂O₆, LaLuO₃ and a bismuth borate.", "electronic_dielectric_constant": 3.29, "static_dielectric_constant": 7.51, "mean_born_charges_e": {"Mg": 2.07, "N": -2.24, "O": -1.91, "Si": 3.21}}, "run_times": ["r²SCAN+rVV10 relaxation, perturbation theory with a field and Allen–Feldman sums in our DFT code (101 atoms): 367 s on 16 vCPUs (AMD EPYC)."]}